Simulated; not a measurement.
{"formula": "V2RhPt9", "space_group": "P4/mmm", "property": "magnetic ordering temperature, exchange couplings and magnons", "method": {"name": "r²SCAN linear response, with a classical Monte Carlo", "program": "The DFT code and UppASD 6.0.2"}, "notes": ["The spins are turned slightly, with all the electrons free to relax, and the energy is mapped on E = −Σ J e·e over pairs of unit vectors, so a positive J favours parallel spins.", "The model leaves out anisotropy, which can hold a collinear order against a small gain.", "The Curie–Weiss temperature is much rougher than an ordering temperature, and can have the wrong sign where couplings compete.", "A coupling's neighbours are the number of such pairs that an atom of its first site has, on average.", "An element's sites are numbered as they come in the structure.", "The values leave out spin–orbit coupling.", "The remaining notes are on the crystal's structure and ground state.", "r²SCAN can give a metal moments that are too large, or that the real one lacks, and can choose the wrong order."], "caution": "Some of these results are doubtful; see the notes after them.", "structure": {"cell": {"a": 3.895, "c": 11.718}, "sites": [["V", "2g", 0, 0, 0.3291], ["Rh", "1a", 0, 0, 0], ["Pt", "1c", 0.5, 0.5, 0], ["Pt", "2e", 0, 0.5, 0.5], ["Pt", "2h", 0.5, 0.5, 0.3354], ["Pt", "4i", 0, 0.5, 0.1711]], "relaxed_in": "r²SCAN", "starting_structure": "a calculated one from the Alexandria database"}, "values": {"curie_temperature_K": null, "mean_field_temperature_K": null, "curie_weiss_temperature_K": 291, "model_keeps_the_order": false, "magnon_bandwidth_meV": null, "mean_spins_by_hirshfeld_partitioning_μB": {"V": 1.52}, "chief_couplings": [{"pair": "V–V", "distance_Å": 3.89, "neighbours": 4, "J_meV": 4.8}, {"pair": "V–V", "distance_Å": 4.01, "neighbours": 1, "J_meV": 1.1}, {"pair": "V–V", "distance_Å": 5.51, "neighbours": 4, "J_meV": 12.5}, {"pair": "V–V", "distance_Å": 5.59, "neighbours": 4, "J_meV": 2.7}, {"pair": "V–V", "distance_Å": 6.81, "neighbours": 4, "J_meV": -1.4}, {"pair": "V–V", "distance_Å": 7.71, "neighbours": 1, "J_meV": 4.8}, {"pair": "V–V", "distance_Å": 9.48, "neighbours": 4, "J_meV": 1.4}, {"pair": "V–V", "distance_Å": 10.96, "neighbours": 4, "J_meV": -4.5}]}, "ground_state": {"method": "r²SCAN", "program": "dft", "energy_above_hull_meV_per_atom": 32, "magnetic_order": "ferromagnetic", "kind_of_order_is_decided_in_this_method": false}, "notes_on_the_results": {"notes": ["In this calculation it is a metal. The moments on Rh (0.59 μB), Pt1 (0.23 μB) and Pt4 (0.18 μB) count as induced, and not as spins. Induced moments are by Hirshfeld's partitioning. The spins of V are given the atoms' own moments, by Hirshfeld's partitioning, since the DFT code's figure for the moment that turns with each is much smaller, or of the other sign. The magnons depend on that choice, and are rough.", "All of one atom's couplings add up to: V +75.2 meV. The model fades them out between 12 and 24 Å, and each sum is of the faded ones, though the chief couplings are given whole.", "Cooled in UppASD, the model ends in another collinear order, 1.3 meV per spin below this order. That gain is 3.2% of the cooled state's energy. In that state the V–V pairs at 9.48 Å that are parallel in this order have a mean cosine of −1.00, and the V–V pairs at 10.96 Å that are parallel in this order have a mean cosine of −1.00.", "In a classical Monte Carlo (UppASD) the cooled state orders at 216 K, against 301 K in mean field. Since that state isn't the collinear order that was calculated, neither of its temperatures is given as a value. Couplings from small turns may not hold so far from the calculated order, so they suggest only that turning some spins would lower it. In one direction its order has next to no stiffness, since its layers or chains are hardly coupled or since couplings cancel, and a lone layer or chain of such spins never quite orders. So the Monte Carlo's figure is only an estimate: the temperature at which the order spreads across the finite sample that was simulated, or across one of its layers. Whether and where the real crystal orders would depend on its anisotropy and on quantum fluctuations, which are left out.", "The response is on a k-mesh of 486 points, with a smearing of 0.1 eV.", "A metal's distant couplings converge slowly. In our test on 142 metals of up to 16 atoms, by the force theorem, a k-mesh 1.5 times as fine, with the couplings faded out by 36 Å, changed the mean-field temperature by a median 1%. It changed those stiffnesses and magnon speeds that we would give as values by a median 3%, and one in ten by over 14%, and it reversed the order's stability against small turns in 9 of the metals.", "The remaining notes are on the crystal's structure and ground state.", "The magnetic order is undecided, since the lowest states are too close to rank with confidence."]}, "run_times": {"this_property": ["r²SCAN single point (12 atoms, 100 k-points, spin-polarised, light settings): 11 s on 4 vCPUs (Intel Xeon).", "r²SCAN single point with exchange couplings (12 atoms, 486 k-points, spin-polarised): 26 min on 8 vCPUs (Intel Xeon).", "UppASD, classical Heisenberg Monte Carlo temperature scan with the model's ground state (2 spins and 644 couplings per cell, supercells of some thousands of spins): 11 min on 2 vCPUs (AMD EPYC).", "Together these used 3.9 vCPU-hours."]}}